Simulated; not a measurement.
{"formula": "CdZnO2", "space_group": "I-42d", "property": "spin–orbit splittings at the band edges", "method": {"name": "r²SCAN with spin–orbit coupling", "program": "dft", "known_error": "In our tests on 11 semiconductors with no atom heavier than tellurium, r²SCAN's split-off energies were typically 5% under the measured ones (in Carrier and Wei, arXiv:cond-mat/0403409), while its gaps are usually too narrow, and its spin splittings have had only one test against measurement (Sakano et al., arXiv:1205.3005)."}, "notes": ["The bands, and so the gap, were made self-consistent with spin–orbit coupling, with no atom moved.", "The remaining notes are on the crystal's structure and ground state.", "The gap of an oxide of Zn, Cd, In or tetravalent Sn in r²SCAN is often half the real one."], "caution": "Some of these results are doubtful; see the notes after them.", "values": {"r²SCAN_gap_without_the_coupling_eV": 0.35, "r²SCAN_gap_with_the_coupling_eV": 0.34, "valence_top_at": "Γ", "conduction_bottom_at": "Γ", "valence_spin_splitting_meV": 0, "valence_spin_splitting_coefficient_α_eV_Å": 0.08, "conduction_spin_splitting_meV": 0, "conduction_spin_splitting_coefficient_α_eV_Å": "under 0.05"}, "structure": {"cell": {"a": 4.87, "c": 9.325}, "sites": [["Cd", "4a", 0, 0, 0], ["Zn", "4b", 0, 0, 0.5], ["O", "8d", 0.2898, 0.25, 0.125]], "relaxed_in": "r²SCAN", "starting_structure": "a calculated one from the Alexandria database"}, "ground_state": {"method": "r²SCAN", "program": "dft", "energy_above_hull_meV_per_atom": 56, "magnetic_order": "none"}, "notes_on_the_results": {"notes": ["r²SCAN's gap with the coupling, 0.34 eV, is well under HSE06's with spin–orbit coupling, 1.44, which can make the spin splittings many times too large.", "Without the coupling, the valence edge at Γ has three levels within 46 meV. With it, the second pair of levels there lies 54 meV lower than the first, and the third 71 meV lower. The closest fit to one threefold level has a split-off energy of 45 meV, with the reverse of the coupling's sign in p orbitals. That doesn't count as a value, since unrelated levels can fit so small an energy by chance.", "Without the coupling, the conduction edge isn't a threefold level that lies clear of the other bands, so it gets no split-off energy.", "Spins at the valence edge: the band's two branches lie within 1 meV of each other. Near Γ they part by 2αk, with a linear coefficient α of 0.08 eV Å across [0 0 1] and next to nothing along it. The spins turn the opposite way to k as k goes round the point, in Dresselhaus's pattern. Their component along any one axis makes up at most 50% of their squared length, with each direction of k weighted by its splitting squared. Rashba's pattern makes up 0% of the spins' squared length, with the same weights.", "Spins at the conduction edge: the band's two branches lie within 1 meV of each other. Near Γ they have no splitting that is linear in k, or one with a coefficient under 0.05 eV Å. The fit gives about 0.042, which is too small to be resolved here.", "The remaining notes are on the crystal's structure and ground state.", "Another structure of this formula, one from Alexandria in space group Pna2_1, lies 15 meV per atom below the crystal."]}, "run_times": {"this_property": ["r²SCAN+SOC single point with band energies (8 atoms, 128 k-points, with a search for the band edges over many further k-points): 12 s on 16 vCPUs (AMD EPYC)."]}}